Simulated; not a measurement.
{"formula": "SnGeI4", "space_group": "P2/m", "property": "relaxed structure and formation energy", "method": {"name": "r²SCAN+rVV10", "program": "our DFT code", "known_error": "On layered crystals in our tests, it missed measured formation enthalpies by 0.08 eV per atom and volumes by 1.9% on average. Its competing phases and elements may have used any of our builds. Put on one zero, their energies agreed within 0.13 meV per atom in nine of ten, but about one magnetic run in fifty ended in another state."}, "notes": ["A learned potential took the relaxation's first steps, and DFT finished it. No distortion of lower symmetry was looked for, except any that an order of spins or orbitals brings, so the crystal may be unstable against one.", "The values with spin–orbit coupling rest on a further run, with no atom moved. All the others leave it out. In our tests on six compounds, our DFT code and VASP differed by 0.01 eV per atom on average in the coupling's effect on the formation energy.", "The hull is built from a list of measured and predicted phases of these elements, in the same method. Most of those were relaxed by a learned potential and then loosely by DFT, which in a few left the potential's cell as it was.", "A label such as I1 counts that element's sites, in the structure's order.", "Our list of phases has no other structure of this formula, so none was compared.", "The gap of a halide in r²SCAN+rVV10 is typically 25 to 35% too narrow, by our tests.", "With spin–orbit coupling a gap in r²SCAN+rVV10 is usually too narrow, so it needn't be nearer the real one than the gap without."], "values": {"formation_energy_eV_per_atom": -0.409, "energy_above_hull_meV_per_atom": 7, "cohesive_energy_eV_per_atom": 2.63, "band_gap_eV": 1.96, "gap_is_direct": false, "least_direct_gap_eV": 2.04, "density_g_per_cm3": 5.08, "volume_Å3_per_atom": 38.07, "magnetic_order": "none", "formation_energy_with_spin_orbit_eV_per_atom": -0.392, "band_gap_with_spin_orbit_eV": 1.82, "least_direct_gap_with_spin_orbit_eV": 1.88, "dimensions_of_bonding": 2, "is_polar": false, "nearest_neighbours_Å": {"Ge–I": 3.02, "Sn–I": 3.16}, "neighbours": {"Sn": "6 I (2 at 3.16 and 4 at 3.17 Å) [SnI₆ octahedron, angles 86 to 94°]", "Ge": "6 I (4 at 3.02 and 2 at 3.03 Å) [GeI₆ octahedron]", "I1": "2 Ge at 3.02 Å and 1 Sn at 3.16 Å", "I2": "1 Ge at 3.03 Å and 2 Sn at 3.17 Å"}, "lowest_mixture_of_other_formulas": [{"formula": "GeI2", "space_group": "P-3m1", "share_of_atoms": 0.5, "formation_energy_eV_per_atom": -0.309}, {"formula": "SnI2", "space_group": "P3m1", "share_of_atoms": 0.5, "formation_energy_eV_per_atom": -0.523, "structure_is_by_analogy": true}], "energy_above_that_mixture_meV_per_atom": 7}, "structure": {"cell": {"a": 6.951, "b": 4.331, "c": 7.587, "beta": 89.6}, "sites": [["Sn", "1a", 0, 0, 0], ["Ge", "1f", 0, 0.5, 0.5], ["I", "2m", 0.2524, 0, 0.6521], ["I", "2n", 0.2653, 0.5, 0.1817]], "relaxed_in": "r²SCAN+rVV10", "before_relaxation": {"source": "a calculated one from the Alexandria database", "space_group": "P2/m", "cell": {"a": 7.607, "b": 4.414, "c": 7.74, "beta": 90.46}, "sites": [["Sn", "1a", 0, 0, 0], ["Ge", "1f", 0, 0.5, 0.5], ["I", "2m", 0.2304, 0, 0.6549], ["I", "2n", 0.2405, 0.5, 0.1864]]}}, "notes_on_the_results": {"notes": ["Through its 6 I, Sn shares edges with 2 Sn and 4 Ge. Through its 6 I, Ge shares edges with 4 Sn and 2 Ge.", "The strongest bonds, judged by their lengths, form layers, and the shortest contact between those is I–I at 4.13 Å.", "The formation energy is relative to grey Sn, diamond Ge and solid I₂.", "No moments survive from a start with parallel spins.", "The band gap is indirect, from a point near k = (0.17, 0, 0.4) to the zone-boundary point k = (0.5, 0, 0). The least direct gap lies at the zone-boundary point k = (0.5, 0, 0). Here k is in the reciprocal axes of the conventional cell."]}, "run_times": {"relaxation_and_ground_state": ["The learned potential PET-MAD, first guess at the structure, which DFT may not use (6 atoms): 12 s on 4 vCPUs (AMD EPYC).", "Our DFT code, r²SCAN+rVV10 single point, 2 runs (6 atoms): 6 s (24 k-points) and 24 s (48 k-points, spin-polarised) on 4 vCPUs (Intel Xeon).", "Our DFT code, r²SCAN+rVV10 relaxation (6 atoms, 48 k-points, 6 steps): 29 s on 4 vCPUs (Intel Xeon).", "Our DFT code, r²SCAN+rVV10 relaxation (6 atoms, 168 k-points, 4 steps): 12 s on 16 vCPUs (Intel Xeon).", "Our DFT code, r²SCAN+rVV10 single point with band energies, 3 runs (6 atoms, 48 k-points): from 12 s (bands at 20 k-points) to 27 s (bands at 95 k-points) on 4 vCPUs (Intel Xeon), summing to 63 s.", "Our DFT code, r²SCAN+rVV10+SOC single point with band energies, 2 runs (6 atoms, 24 k-points): 10 s (bands at 14 k-points) and 12 s (with a search for the band edges over many further k-points) on 16 vCPUs (Intel Xeon).", "Together these used 18 vCPU-minutes."]}}